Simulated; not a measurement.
{"series": "In on Mo's site in different crystals", "what_changes": "the host, in order of its band gap", "about": "These values are gathered from the members' own records, and the series may have further members that aren't given here. A pair of members is compared in the methods that have both. The methods disagree on it if two put it in opposite orders, each by more than any stated margin, and it's otherwise too close to tell if one is within that margin. Signs are counted likewise. A percentage is null where the mean size is within the margin. Agreement between methods doesn't show that they're right.", "quantities": [{"quantity": "the acceptor level, at which it turns negative, in eV above the valence-band top", "methods_and_checks": ["Each member is one guest atom in a supercell at one k-point, corrected for the cell's size, and usually by a larger cell in r²SCAN, which in narrow gaps has four. With VASP its structures were searched for in PBEsol and relaxed in r²SCAN, with rVV10 where that is named. The hybrids HSE06 and DD-RSH-CAM, in our DFT code, start mainly from those and from each other's, and r²SCAN's levels are set against HSE06's band edges, so the three aren't independent. Spin–orbit coupling is left out. Where an element has several sites, members may be on different ones. A value that isn't settled is left out, and the members' own records have further doubts. On 104 measured levels r²SCAN was 14% of the gap off on average, which passed our mark. It missed on 3d metals on a site and in Ge. On 105 measured levels HSE06 was 13% of the gap off on average, which passed our mark. It missed on 3d metals on a site, on interstitials and in Ge. On 98 measured levels DD-RSH-CAM was 16% of the gap off on average, which passed our mark. It missed on 3d metals on a site, on interstitials, in Ge, on single acceptors, on interstitial hydrogen and on 3d metals. The tests of the method as it's run here weren't blind: the calculation, and our rules for which values count, were refined after results on those cases had been seen, though nothing was fitted to them. In earlier blind tests against measurement, all three passed our mark on hydrogen and missed it on single donors, and r²SCAN passed it on 3d metals and missed it on single acceptors. A level in the gap is never negative, so the tally of signs says nothing here."], "members": [{"member": "MoTe2 (P6_3/mmc)", "note": "It isn't settled in DD-RSH-CAM. At a charge of +2 and +1 the larger supercell gave no usable energy for its lowest state.", "r²SCAN+rVV10": 0.64, "HSE06": 0.54}, {"member": "MoSe2 (P6_3/mmc)", "note": "At a charge of +1 the larger supercell gave no usable energy for its lowest state.", "r²SCAN+rVV10": 0.57, "HSE06": 0.53, "DD-RSH-CAM": 0.53}, {"member": "MoS2 (P6_3/mmc)", "r²SCAN+rVV10": 0.49, "HSE06": 0.35, "DD-RSH-CAM": 0.36}, {"member": "MoS2 (R3m)", "r²SCAN+rVV10": 0.45, "HSE06": 0.3, "DD-RSH-CAM": 0.32}], "agreement": {"margin": 0.05, "all methods": {"on_each_member's_sign": {"agree": 4, "disagree": 0}, "on_each_pair's_order": {"agree": 4, "disagree": 0, "too_close_to_tell": 2}}, "HSE06 against r²SCAN+rVV10": {"on_each_member's_sign": {"agree": 4, "disagree": 0}, "on_each_pair's_order": {"agree": 4, "disagree": 0, "too_close_to_tell": 2}, "mean_difference": -0.107, "mean_absolute_difference_as_percent_of_the_mean_size": 20.0, "mean_absolute_difference_in_changes_between_members_as_percent_of_their_mean_size": 56.9}, "DD-RSH-CAM against r²SCAN+rVV10": {"on_each_member's_sign": {"agree": 3, "disagree": 0}, "on_each_pair's_order": {"agree": 2, "disagree": 0, "too_close_to_tell": 1}, "mean_difference": -0.1, "mean_absolute_difference_as_percent_of_the_mean_size": 19.9, "mean_absolute_difference_in_changes_between_members_as_percent_of_their_mean_size": 75.0}}}, {"quantity": "formation energy from the elements at 0 K, with the Fermi level in mid-gap, in eV", "methods_and_checks": ["The guest comes from its element at 0 K, and any atom that it replaces returns to its own, so no compound limits their chemical potentials. The Fermi level is in the middle of HSE06's gap, and each method has its own lowest charge there. The elements have r²SCAN's structures and magnetic orders in each method, but for weak moments and moves worth under 0.05 eV, and any change that r²SCAN found in a larger supercell is added in each. Unless it's noted otherwise, the r²SCAN and rev-vdW-DF2 values are VASP's, shifted by our DFT code's difference from it on single points in r²SCAN. The HSE06 value comes from the same code and supercells as its levels, with no dispersion forces. The rev-vdW-DF2 value comes from single points in VASP on r²SCAN's structures and spins, at each charge within 0.5 eV of the lowest in r²SCAN. HSE06's and rev-vdW-DF2's formation energies haven't been checked against measurements."], "members": [{"member": "MoSe2 (P6_3/mmc)", "note": "At a charge of +1 the larger supercell gave no usable energy for its lowest state.", "r²SCAN+rVV10": 3.94, "rev-vdW-DF2": 4.08}, {"member": "MoS2 (P6_3/mmc)", "note": "HSE06's value rests on elemental Mo, and a hybrid is poorly suited to a metal with partly filled d bands.", "r²SCAN+rVV10": 4.86, "HSE06": 5.14, "rev-vdW-DF2": 4.89}, {"member": "MoS2 (R3m)", "note": "HSE06's value rests on elemental Mo, and a hybrid is poorly suited to a metal with partly filled d bands.", "r²SCAN+rVV10": 4.89, "HSE06": 5.14, "rev-vdW-DF2": 5.06}], "agreement": {"margin": 0.1, "all methods": {"on_each_member's_sign": {"agree": 3, "disagree": 0}, "on_each_pair's_order": {"agree": 2, "disagree": 0, "too_close_to_tell": 1}}, "rev-vdW-DF2 against r²SCAN+rVV10": {"on_each_member's_sign": {"agree": 3, "disagree": 0}, "on_each_pair's_order": {"agree": 2, "disagree": 0, "too_close_to_tell": 1}, "mean_difference": 0.113, "mean_absolute_difference_as_percent_of_the_mean_size": 2.5, "mean_absolute_difference_in_changes_between_members_as_percent_of_their_mean_size": 14.7}, "HSE06 against r²SCAN+rVV10": {"on_each_member's_sign": {"agree": 2, "disagree": 0}, "on_each_pair's_order": {"agree": 0, "disagree": 0, "too_close_to_tell": 1}, "mean_difference": 0.265, "mean_absolute_difference_as_percent_of_the_mean_size": 5.4, "mean_absolute_difference_in_changes_between_members_as_percent_of_their_mean_size": null}}}]}